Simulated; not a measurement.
{"step": "Hf(N(CH3)2)3Cp(NH)* → Hf(HN(CH3)2)(N(CH3)2)2CpN*", "abbreviations": {"Cp": "cyclopentadienyl, C5H5"}, "face": "HfN(100)", "about": "Part of a network of reactions for the thermal atomic layer deposition of HfN on itself. The slab was cut from the crystal at rev-vdW-DF2's lattice (a = 4.529 Å), and is 6.9 Å thick, with its lowest 50% of atoms held and Hf and N outermost. In rev-vdW-DF2 it had the lowest surface energy of 6 endings with the film's own formula, of 6 low-index faces that aren't polar, each in its smallest cell. In rev-vdW-DF2's tests of this slab with Cl, CO and an adatom, a finer k-mesh than the energies' moved an energy of adsorption by up to 0.02 eV (1.1%), a wider cell (where the site was the same) by 0.01 eV (0.6%), and more held layers by 0.07 eV (3.0%), where the percentages are of those energies' mean size. Its low work function can bring the program's warning of density in the vacuum, but 7.5 Å more vacuum moved the energies of NH₃, NH₂ and Br by at most 0.001 eV (0.1% of their binding). Vibrations are taken on a rigid slab, so by the reduced mass the stretch of a bond to one of its N, other than H's, can be a quarter or more too low.", "method": "Plane-wave PAW DFT in our DFT code. rev-vdW-DF2 made the structures and vibrations, from starts that learned potentials proposed, and r²SCAN+rVV10, optB88-vdW and RPBE are single points on those structures. optB88-vdW is close kin to rev-vdW-DF2, so their agreement shows little, and RPBE has no dispersion, so it binds large fragments too weakly. A star marks what is adsorbed. Each fragment is alone in its cell on a clean face, where a film that grows is crowded and rough. Energies are electronic, with no zero-point energy unless they say so. The slab is Hf60N60, with its lowest 60 atoms held, in a cell of 1.54 nm² by 27.5 Å, with a dipole correction. Its k-mesh is 2×2 shifted for structures and 3×3 shifted for energies, which are extrapolated from a Gaussian smearing of 0.2 eV. Each energy had a search for lower electronic states. rev-vdW-DF2's also tested for a magnet, and the other methods have spin only where it found one. Wavenumbers are with the slab held still, so by the reduced mass the stretch of a bond to one of its atoms is too low, by up to about half where that atom is much the lighter. Reactants and products are each at their lowest found, and apart, from runs that aren't among those timed here. Atoms count as bonded within 1.22 times the sum of their covalent radii plus 0.1 Å, and hollows of different stacking aren't told apart.", "search": "The learned potential PET-MAD began 36 scans and 80 guesses with the bonds half made, and refined the lowest, which it also tried at 24 other places. Another learned potential climbed from 32 copies of the lowest tops. DFT tried 2 of the lowest paths, and a lower one may exist. Moves between sites and conformers are taken to be faster than the step. One calculator jumped between all these structures, which is the likely cause of any warning on its trajectory's energy.", "known_errors": ["Against 15 barriers of small molecules on Ru, Rh, Ir and NiAl, derived from measurements (three are those of functionals that match molecular beams, one of them RPBE), the mean absolute error was 0.41 eV (46% of the mean size) in rev-vdW-DF2, 0.50 (55%) in r²SCAN+rVV10, 0.35 (39%) in optB88-vdW and 0.16 (18%) in RPBE. On average rev-vdW-DF2 put the 7 from the gas 0.56 eV (77%) too low, the 5 splittings on the surface 0.29 eV (31%) too low and the 3 recombinations 0.28 eV (22%) too high. In rev-vdW-DF2, 29 differences between them of over 0.2 eV (0.87 on average) were 58% off, and 86% had the right sign. So rev-vdW-DF2 missed our pass mark (0.2 eV and 25%, with differences under 50% off and 85% right in sign). RPBE met it. Trends between faces are barely tested. No measured case had a halogen, a precursor or a large ligand, or was on Mo or a silicide.", "In all 26 whole reactions that were checked against tabulated enthalpies (of metal halides, carbonyls and RuO₄), all four methods put the way from the gaseous precursor to the film too far uphill, by a mean 1.6 to 1.9 eV a molecule (47% to 57% of the mean size). Their spread doesn't show this error, and how it's shared among the steps is unknown.", "A random 162 steps were searched again on PET-MAD alone, about three times as hard and from another seed. In rev-vdW-DF2 its top was over 0.1 eV lower (about 14% of a typical barrier) in 24, and that much higher in 11. Only 10 of the lower ones were converged saddles that lead to the products, and those were at most 0.5 eV lower.", "As a test of the program alone, VASP made r²SCAN+rVV10 single points on the same structures for 1099 steps of smaller fragments without spin. Its barriers differed from our DFT code's by a mean 0.004 eV (0.6% of their mean size), and by at most 0.03."], "outcome": "The top is a saddle that was converged on DFT's forces, with a negative curvature along its mode. DFT relaxations from its two sides gave the structures before and after it. Those could stop at 0.05 eV/Å, so either may be a shelf and no true minimum.", "top_above_the_reactants_eV": {"r²SCAN+rVV10": 3.04, "optB88-vdW": 2.86, "RPBE": 1.95}, "reaction_energy_eV": {"rev-vdW-DF2": 0.89, "r²SCAN+rVV10": 1.0, "optB88-vdW": 0.89, "RPBE": 0.46, "range": "0.54 eV, 67% of their mean size (0.11 eV without RPBE)", "signs": "agree"}, "rates": {"about": "By transition-state theory, at kT/h over the highest in free energy of the top and the two sides, with no tunnelling, diffusion or count of equivalent paths. Where two fragments meet, a constant is per site, and is to be multiplied by both coverages. The adsorbate's atoms vibrate harmonically on a rigid slab, with imaginary modes and those under 50 cm⁻¹ raised to that, which understates the entropy of what is loosely bound.", "°C": [200, 300, 400], "forward": {"rev-vdW-DF2_zero_point_change_to_the_top_eV": -0.15, "rev-vdW-DF2_prefactor_over_the_top_at_300_°C_per_s": "8.6e+13", "log10_rate_constant_per_s": {"rev-vdW-DF2": [-14.4, -9.4, -5.9], "r²SCAN+rVV10": [-17.0, -11.5, -7.7], "optB88-vdW": [-15.1, -9.9, -6.3], "RPBE": [-5.4, -1.9, 0.5], "range": [11.6, 9.6, 8.2], "range_without_RPBE": [2.6, 2.1, 1.8]}}, "backward": {"rev-vdW-DF2_zero_point_change_to_the_top_eV": -0.16, "rev-vdW-DF2_prefactor_over_the_top_at_300_°C_per_s": "1.8e+13", "log10_rate_constant_per_s": {"rev-vdW-DF2": [-5.4, -2.1, 0.2], "r²SCAN+rVV10": [-6.9, -3.3, -0.8], "optB88-vdW": [-6.0, -2.6, -0.2], "RPBE": [-0.9, 1.6, 3.3], "range": [6.0, 4.9, 4.1], "range_without_RPBE": [1.5, 1.2, 1.0]}}}, "in_rev-vdW-DF2": {"apart": {"Hf(N(CH3)2)3Cp(NH)*": "Hf to 4 Hf and 1 N; N to 1 Hf (×4)", "Hf(HN(CH3)2)(N(CH3)2)2CpN*": "Hf to 4 Hf and 1 N; N to 1 Hf (×3); C to 1 Hf"}, "along_the_path": {"before": {"eV_against_the_top_on_the_structures_mesh": -1.89, "parting_N39–H40_Å": 1.02, "forming_N6–H40_Å": 3.66, "bonded": "Hf to 1 Hf; N to 1 Hf (×3); C to 1 Hf; H to 1 Hf"}, "top": {"eV_against_the_top_on_the_structures_mesh": 0.0, "parting_N39–H40_Å": 1.34, "forming_N6–H40_Å": 1.31, "bonded": "Hf to 1 Hf; N to 1 Hf; N to 2 Hf"}, "after": {"eV_against_the_top_on_the_structures_mesh": -0.62, "parting_N39–H40_Å": 2.53, "forming_N6–H40_Å": 1.03, "bonded": "Hf to 1 Hf; N to 1 Hf; N to 2 Hf"}}, "at_the_top": {"bonds_to_the_slab_Å": {"Hf1–Hf(s)": [3.47], "N15–Hf(s)": [2.36], "N39–Hf(s)": [2.12, 2.4]}, "own_bonds_Å": {"Hf1–N6": 2.45, "C2–N6": 1.46, "N6–C7": 1.46, "Hf1–N15": 2.33, "C11–N15": 1.47, "N15–C16": 1.46, "Hf1–N24": 2.1, "C20–N24": 1.46, "N24–C25": 1.44, "Hf1–C29": 2.57, "Hf1–C31": 2.61, "C29–C31": 1.42, "Hf1–C33": 2.57, "C31–C33": 1.42, "Hf1–C35": 2.55, "C33–C35": 1.42, "Hf1–C37": 2.54, "C29–C37": 1.43, "C35–C37": 1.41, "Hf1–N39": 2.0, "Hf1–H40": 2.15, "N6–H40": 1.31, "N39–H40": 1.34}, "bader_charge_e": -1.4, "bader_charges_e": {"Hf1": 2.24, "C2": 0.33, "N6": -1.13, "C7": 0.33, "C11": 0.28, "N15": -1.17, "C16": 0.31, "C20": 0.34, "N24": -1.15, "C25": 0.31, "C29": -0.17, "C31": -0.13, "C33": -0.14, "C35": -0.15, "C37": -0.17, "N39": -1.55}, "work_function_eV": {"clean": 2.87, "with_it": 2.74}, "d_band_centre_of_the_bonded_atoms_when_clean_eV": 1.44, "largest_move_of_a_slab_atom_Å": 0.52, "wavenumbers_cm-1": "1344i 33 41 53 64 76 88 98 109 118 124 144 160 163 182 188 201 207 217 224 240 242 245 250 265 282 289 303 314 319 327 341 385 415 421 436 466 515 519 602 607 750 766 782 782 835 836 869 879 898 910 957 1004 1014 1020 1032 1037 1043 1055 1056 1066 1074 1100 1104 1113 1116 1126 1128 1143 1193 1194 1230 1248 1344 1345 1359 1365 1368 1373 1380 1402 1407 1414 1416 1421 1425 1428 1430 1434 1435 1439 1444 1451 1454 1465 1467 1496 2711 2730 2768 2819 2825 2831 2834 2857 2860 2863 2869 2876 2889 2940 2976 3014 3022 3067 3117 3130 3142 3149 3157", "structure_Å": "Hf1 0.00 0.00 3.62; C2 3.28 -1.16 3.64; H3 4.04 -1.74 3.07; H4 3.51 -0.10 3.52; H5 3.42 -1.42 4.71; N6 1.92 -1.47 3.21; C7 1.70 -2.90 3.37; H8 2.45 -3.50 2.82; H9 1.76 -3.21 4.44; H10 0.70 -3.19 2.99; C11 -2.90 0.92 2.73; H12 -3.61 1.49 2.10; H13 -2.96 -0.16 2.49; H14 -3.26 1.05 3.77; N15 -1.52 1.40 2.55; C16 -1.49 2.82 2.89; H17 -0.49 3.24 2.70; H18 -2.25 3.39 2.30; H19 -1.75 3.00 3.95; C20 1.34 2.68 4.68; H21 1.26 3.68 4.19; H22 2.27 2.70 5.28; H23 0.49 2.60 5.37; N24 1.34 1.61 3.70; C25 2.37 1.88 2.73; H26 2.15 2.81 2.14; H27 2.51 1.00 2.06; H28 3.37 2.06 3.19; C29 -1.40 0.34 5.75; H30 -1.97 1.26 5.87; C31 -0.08 0.10 6.22; H32 0.55 0.81 6.75; C33 0.28 -1.22 5.87; H34 1.24 -1.69 6.07; C35 -0.82 -1.82 5.20; H36 -0.86 -2.83 4.80; C37 -1.85 -0.86 5.12; H38 -2.84 -1.03 4.69; N39 -0.12 -0.89 1.83; H40 1.15 -1.14 2.20; Hf(s) -0.79 0.89 0.36; Hf(s) -0.05 -2.06 0.06"}}, "run_times": ["a search for a fragment's poses with the learned potential PET-MAD (160 atoms): 2,202 s on 16 vCPUs (Intel Xeon).", "a search for a step's saddles with the learned potential PET-MAD (160 atoms): 7,695 s on 16 vCPUs (AMD EPYC).", "rev-vdW-DF2 search for a saddle and its ends in our DFT code, with the learned potential PET-MAD choosing the steps, 2 runs (160 atoms): 1,658 to 4,517 s each on 16 vCPUs (AMD EPYC).", "rev-vdW-DF2 relaxation of a slab in our DFT code (120 atoms): 125 s on 16 vCPUs (AMD EPYC).", "a run of our DFT code that needed more memory, 2 runs (120 to 160 atoms): 345 to 510 s each on 16 vCPUs (AMD EPYC, Intel Xeon).", "rev-vdW-DF2 single point on a slab in our DFT code, with a search for lower electronic states, 2 runs (120 to 160 atoms): 754 to 1,102 s each on 32 vCPUs (AMD EPYC, Intel Xeon).", "r²SCAN+rVV10 single point on a slab in our DFT code, with a search for lower electronic states, 2 runs (120 to 160 atoms): 994 to 1,969 s each on 16 vCPUs (Intel Xeon).", "optB88-vdW single point on a slab in our DFT code, with a search for lower electronic states, 2 runs (120 to 160 atoms): 323 to 364 s each on 16 vCPUs (AMD EPYC, Intel Xeon).", "RPBE single point on a slab in our DFT code, with a search for lower electronic states, 2 runs (120 to 160 atoms): 190 to 226 s each on 16 vCPUs (AMD EPYC, Intel Xeon).", "rev-vdW-DF2 single point on a slab in our DFT code, with a search for lower electronic states (120 atoms): 122 s on 16 vCPUs (AMD EPYC).", "searches for saddles and their ends with a learned potential, and not DFT (160 atoms): 40 s on one shared H100.", "rev-vdW-DF2 force constants of an adsorbate by finite differences in our DFT code, 7 runs (160 atoms): 1,900 to 3,559 s each on 16 vCPUs (AMD EPYC, Intel Xeon)."]}